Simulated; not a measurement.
{"material": "amorphous Fe₅₉Cr₂₅B₁₁Si₅", "nominal_atomic_percent": {"B": 11.0, "Cr": 25.0, "Fe": 59.0, "Si": 5.0}, "how_its_cells_were_made": "The learned potential PET-OMat-S 1.0 cooled 4 melts of about 99 atoms (starting temperature 2400 to 2500 K) at 67 to 70 K/ps, with its pressure corrected to DFT's, to 45% of their starting temperature, and then to 300 K in a few ps. VASP, in r²SCAN at one k-point, with collinear spin from a ferromagnetic start, then relaxed each glass's atoms and volume at 0 K. So fast a quench leaves more disorder than a real glass has, and the composition may really crystallise or unmix.", "cell": "Number 1 of 3. One cell's values scatter about the glass's.", "atoms_in_the_cell": {"B": 10, "Cr": 24, "Fe": 57, "Si": 5}, "structure": {"method": "A learned potential's quench, relaxed in r²SCAN by VASP.", "cubic_cell_side_angstrom": 10.338, "positions_angstrom": {"B": [[7.61, 9.7, 2.79], [7.86, 2.58, 5.21], [6.85, 1.97, 8.9], [5.92, 6.98, 3.38], [4.61, 10.03, 1.46], [3.08, 6.56, 0.57], [1.83, 2.98, 1.4], [2.35, 9.02, 8.86], [4.8, 4.73, 6.51], [9.38, 0.12, 9.55]], "Cr": [[1.91, 0.36, 4.06], [5.94, 5.77, 7.99], [0.8, 4.66, 2.5], [4.88, 8.27, 7.4], [10.3, 4.57, 8.94], [7.66, 4.03, 8.4], [4.8, 2.3, 5.74], [1.7, 4.92, 0.29], [0.53, 9.01, 10.32], [9.62, 9.82, 3.99], [5.17, 0.79, 7.99], [0.96, 9.72, 2.19], [2.93, 3.05, 3.65], [9.86, 5.93, 4.51], [5.23, 3.24, 8.11], [0.86, 0.47, 8.34], [0.8, 5.74, 6.79], [1.42, 6.89, 9.06], [0.35, 1.22, 0.62], [9.76, 1.59, 5.45], [3.6, 3.12, 10.31], [5.3, 1.26, 10.28], [6.55, 9.45, 0.82], [7.47, 7.54, 1.92]], "Fe": [[2.79, 8.67, 0.57], [5.83, 6.96, 5.52], [6.35, 3.48, 0.0], [8.9, 9.82, 1.24], [8.82, 5.38, 2.18], [7.3, 1.67, 6.89], [7.42, 8.09, 7.41], [5.67, 9.05, 3.37], [8.98, 3.57, 3.84], [8.9, 6.4, 8.43], [0.78, 3.68, 4.92], [4.7, 5.28, 10.31], [4.54, 0.84, 3.78], [3.91, 7.07, 3.77], [0.69, 2.08, 2.97], [4.61, 9.31, 9.56], [9.91, 8.62, 8.12], [3.28, 9.15, 2.84], [7.99, 1.57, 0.26], [6.02, 9.79, 5.96], [7.33, 0.67, 4.48], [9.73, 7.65, 2.81], [1.81, 7.07, 2.13], [6.19, 7.55, 9.64], [9.71, 3.49, 0.79], [3.04, 1.13, 1.76], [1.5, 8.04, 4.43], [3.49, 6.4, 6.28], [8.13, 6.02, 6.26], [2.91, 3.94, 6.08], [4.79, 7.54, 1.41], [7.36, 10.17, 8.8], [1.97, 8.16, 6.97], [9.96, 6.58, 0.51], [3.14, 10.22, 7.28], [1.39, 2.66, 9.6], [3.75, 7.1, 9.06], [0.9, 3.03, 7.28], [9.7, 7.89, 5.92], [9.22, 2.06, 8.51], [3.74, 9.02, 5.27], [6.02, 5.32, 2.05], [6.34, 1.1, 2.2], [3.12, 4.82, 8.28], [8.78, 1.44, 2.62], [7.67, 8.24, 4.58], [2.14, 1.57, 5.9], [7.52, 5.63, 0.07], [6.38, 2.92, 3.9], [0.76, 9.87, 6.08], [4.86, 3.09, 2.01], [7.31, 5.58, 4.01], [6.7, 4.14, 6.02], [3.46, 5.11, 2.14], [2.88, 0.57, 9.76], [2.14, 5.58, 4.37], [4.77, 4.81, 4.34]], "Si": [[8.38, 8.19, 9.95], [7.52, 3.41, 1.91], [3.03, 2.21, 7.97], [9.17, 3.86, 6.42], [8.55, 10.02, 6.47]]}}, "density": {"method": "The volume that VASP's r²SCAN gave after the learned potential's quench.", "known_error": "Against 31 measured amorphous metals it was 3% high on average, and its root-mean-square error in a change was 9%.", "g_per_cm3": 7.03}}